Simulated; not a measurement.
{"formula": "RbSn2(PO4)3", "space_group": "R-3", "property": "point defect", "of": {"defect": "O vacancy", "site": ["O", "18f", 0.0299, 0.8265, 0.0955]}, "method": {"name": "r²SCAN supercell at one k-point, searched from several starting structures in PBEsol, corrected for its size, and set against HSE06's band edges", "program": "VASP 6.6.1, with our DFT code for the band edges and the permittivity, and pydefect 0.10.1 for the correction", "known_error": "Seven anion vacancies' levels were 0.6 eV from measured ones on average; formation energies were 0.5 eV off for Schottky and Frenkel pairs, nearly all in halides, and a like calculation of neutral oxygen vacancies was 0.8 eV off."}, "notes": ["The remaining notes are on the crystal's structure and ground state.", "The gap in r²SCAN is typically 20 to 30% too narrow, by our tests."], "caution": "Some of these results are doubtful; see the notes after them.", "structure": {"cell": {"a": 8.332, "c": 24.115}, "sites": [["Rb", "3a", 0, 0, 0], ["Rb", "3b", 0, 0, 0.5], ["Sn", "6c", 0, 0, 0.1493], ["Sn", "6c", 0, 0, 0.3443], ["P", "18f", 0.0017, 0.2894, 0.2505], ["O", "18f", 0.0299, 0.8265, 0.0955], ["O", "18f", 0.0392, 0.2174, 0.1965], ["O", "18f", 0.0743, 0.8557, 0.3964], ["O", "18f", 0.0896, 0.8593, 0.7042]], "relaxed_in": "r²SCAN", "starting_structure": "a measured one from the Crystallography Open Database"}, "values": {"host_band_gap_eV": 5.7, "stable_charges": [2, 0, -1, -2], "transition_levels": [{"charges": "+2/0", "above_valence_band_eV": 2.91, "below_conduction_band_eV": 2.79}, {"charges": "0/-1", "above_valence_band_eV": 5.12, "below_conduction_band_eV": 0.59}, {"charges": "-1/-2", "above_valence_band_eV": 5.19, "below_conduction_band_eV": 0.51}], "formation_energy_with_fermi_level_at_valence_band_top_eV": {"+2": -4.36, "+1": -0.88, "0": 1.46, "-1": 6.58, "-2": 11.77}, "formation_energy_with_fermi_level_in_mid_gap_eV": 1.34, "growth_for_these_energies": {"favours_the_defect": "most", "chemical_potentials_from_elements_at_0_K_eV": {"O": -3.14}, "in_equilibrium_with": ["solid RbPO₃ from the Materials Project", "solid Sn₂P₂O₇ from the Materials Project"]}, "opposite_growth": {"chemical_potentials_from_elements_at_0_K_eV": {"O": -1.1}, "in_equilibrium_with": ["O₂ gas at 1000 K and 1 bar"], "adds_to_formation_energy_eV": 2.04}, "unpaired_electrons": {"+2": 0, "0": 0, "-1": 1, "-2": 0}, "capture_of_a_carrier": {"charge_before": -1, "captures": "hole", "zero_phonon_line_eV": 5.12, "relaxation_energy_eV": 1.31, "mean_phonon_energy_meV": 72, "huang_rhys_factor": null, "classical_barrier_to_nonradiative_capture_eV": 2.78, "emission_peak_if_radiative_eV": 3.81, "emission_width_at_300_K_eV": 0.77}}, "ground_state": {"method": "r²SCAN", "program": "our DFT code", "energy_above_hull_meV_per_atom": 0, "magnetic_order": "none"}, "notes_on_the_results": {"notes": ["Charges from +2 to −2 were calculated, in a supercell of 108 atoms whose images lie 9.4 Å apart. There, at one mean-value k-point, away from Γ, VASP relaxed twelve defect structures with PBEsol, and then, with r²SCAN, the best at each charge that the defect held. A relaxation stops, often at its first step in the second functional, once it is predicted to gain under 4 meV more in the first or 8 meV in the second, and that gain is counted. One that runs out of steps may have up to 50 meV left. The size correction (after Kumagai and Oba) uses a static permittivity of 6.7. Of three sites it is on the one that is lowest at a charge of +2, by 1.39 and 1.79 eV in PBEsol. Its other charges were started only there, and on another site its levels may differ. Of the four sites that O has, only three were calculated.", "Aligned by the mean electrostatic potential, HSE06's valence-band top lies 0.86 eV below r²SCAN's, and its conduction-band bottom 0.28 eV above r²SCAN's, whose gap is 4.56 eV with the supercell's settings. These values leave out spin–orbit coupling, which hardly changes the ground state's gap. Unless it is said below, a deep level stays put while those edges move, so its depth changes by that edge's shift.", "The level (+2/0) takes more than one electron at once (negative U), and there the charge +1 lies 0.57 eV higher.", "At a charge of +2, one P atom nearby moves 1.1 Å away from the site, and then has 4 O at 1.49 to 1.68 Å. At a charge of 0, its nearest P (at first 1.53 Å away) moves about 0.25 Å inwards. At a charge of −1, with one unpaired electron and 40% of the atoms' spin on one Sn, its nearest P (at first 1.53 Å away) moves about 0.15 Å inwards. At a charge of −2, its nearest P (at first 1.53 Å away) moves about 0.1 Å inwards.", "At a charge of −1 the defect can capture a hole from the valence-band top, which frees 5.12 eV. The atoms then move, by 4.6 amu^½ Å in mass-weighted distance, and give 1.31 eV to phonons, so the emission peaks at 3.81 eV. Of that relaxation, 0.33 eV is the correction for the cell's size, mostly for the ions' polarisation beyond it. The motion and its forces are only those within the cell. By the forces that set off that motion, the phonons' mean energy is 72 meV, and so the Huang–Rhys factor is 18. That makes the band 0.72 eV wide at half its height in the cold, and 0.77 eV at 300 K. The two states' parabolas cross 2.8 eV up, which is the classical barrier to capture without light. Any error in HSE06's gap passes into these energies. Stiff modes rule the phonons' mean energy, and far softer ones the atoms' motion, so that Huang–Rhys factor can't be trusted. The hole is taken from its band's edge, though by this method it first traps itself in this crystal, by 0.92 eV, which would lower the zero-phonon line by as much. In our tests in GaN, this method's emission peaks were 0.15 to 0.9 eV too low.", "O₂ is taken as no richer than at 1000 K and 1 bar, and all else is at 0 K. With the Fermi level less than 2.18 eV above the valence-band top its energy is below zero, so it would form until it had pushed the Fermi level back.", "By this method, the last electron at a charge of −1 and −2 is bound hardly more deeply, if at all, than one that traps itself in the perfect crystal, which gains 0.64 eV with its self-interaction avoided. So it may belong or pass to the host, and those charges may not be stable. The charge −1 is stable by only 0.04 eV, which is within this method's error, so it may not be stable at all. Only the nearest neighbours are listed, so longer bonds may be left out. HSE06 often makes so wide a gap too narrow, by a few tenths of an eV or, in the widest, by over 2 eV, so levels may lie further from one edge or both than is given, and one just inside the true gap may be missed. The edges' error also passes into the formation energies of charged states, and of those with a shallow or localised carrier."]}, "run_times": {"this_property": ["Our DFT code, r²SCAN single point (36 atoms, 25 k-points): 11 s on 4 vCPUs (AMD EPYC).", "Our DFT code, HSE06 single point (36 atoms, 16 k-points): 59 s on 16 vCPUs (AMD EPYC).", "Our DFT code, r²SCAN single point with band energies (36 atoms, 50 k-points, bands at 4 k-points): 9 s on 16 vCPUs (AMD EPYC).", "Our DFT code, r²SCAN DFPT Γ-point phonons, permittivity and Born charges with their ground state (36 atoms, 25 k-points, further k-points of its own for the field's response): 83 s on 16 vCPUs (AMD EPYC).", "pydefect, finite-size charge corrections, 15 runs: 2 to 3 s each on 4 vCPUs (AMD EPYC), summing to 42 s.", "Its runs, timed or not, include those on the perfect crystal, and any on an element, but not those behind its hull of competing phases."]}}